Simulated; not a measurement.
{"formula": "C6H20Br2N2O2", "space_group": "P-1", "property": "spin–orbit splittings at the band edges", "method": {"name": "r²SCAN with spin–orbit coupling", "program": "dft", "known_error": "In our tests on 11 semiconductors with no atom heavier than tellurium, r²SCAN's split-off energies were typically 5% under the measured ones (in Carrier and Wei, arXiv:cond-mat/0403409), while its gaps are usually too narrow, and its spin splittings have had only one test against measurement (Sakano et al., arXiv:1205.3005)."}, "notes": ["The bands, and so the gap, were made self-consistent with spin–orbit coupling, with no atom moved.", "The crystal has an inversion, which with time reversal keeps every level twofold, so no band's spins are split.", "Coordinates of k are in the reciprocal axes of the conventional cell.", "The remaining notes are on the crystal's structure and ground state.", "In a crystal of molecules, the gap in r²SCAN+rVV10 was typically 35 to 45% narrower than by G₀W₀ in our tests."], "structure": {"cell": {"a": 6.272, "b": 6.739, "c": 7.058, "alpha": 71.04, "beta": 87.65, "gamma": 86.34}, "sites": [["C", "2i", 0.116, 0.4745, 0.3285], ["C", "2i", 0.1334, 0.2678, 0.8967], ["C", "2i", 0.2105, 0.3996, 0.5348], ["H", "2i", 0.0307, 0.3511, 0.2996], ["H", "2i", 0.0029, 0.2265, 1.0069], ["H", "2i", 0.0449, 0.7812, 0.3239], ["H", "2i", 0.2224, 0.3937, 0.9152], ["H", "2i", 0.2426, 0.5238, 0.2149], ["H", "2i", 0.2263, 0.9203, 0.5033], ["H", "2i", 0.2401, 0.1311, 0.9063], ["H", "2i", 0.2994, 0.5208, 0.564], ["H", "2i", 0.3161, 0.2602, 0.5508], ["H", "2i", 0.3104, 1.0245, 0.2885], ["O", "2i", 0.1815, 0.9648, 0.3632], ["N", "2i", 0.0396, 0.3423, 0.6938], ["Br", "2i", 0.3867, 0.7922, 0.8042]], "relaxed_in": "r²SCAN+rVV10", "starting_structure": "a measured one from the Crystallography Open Database"}, "values": {"r²SCAN_gap_without_the_coupling_eV": 5.55, "r²SCAN_gap_with_the_coupling_eV": 5.47, "valence_top_at": "zone-boundary point k = (0.5, 0, 0)", "conduction_bottom_at": "Γ", "valence_spin_splitting_meV": 0, "valence_spin_splitting_coefficient_α_eV_Å": 0, "conduction_spin_splitting_meV": 0, "conduction_spin_splitting_coefficient_α_eV_Å": 0}, "ground_state": {"method": "r²SCAN+rVV10", "program": "dft", "energy_above_hull_meV_per_atom": 100, "magnetic_order": "none"}, "notes_on_the_results": {"notes": ["Without the coupling, neither edge is a threefold level that lies clear of the other bands, so no split-off energy is given.", "The remaining notes are on the crystal's structure and ground state.", "Its volume ends 7% smaller than in the measured structure from which it began. The calculation leaves out thermal and zero-point expansion."]}, "run_times": {"this_property": ["r²SCAN single point, 2 runs (32 atoms): 5 s (36 k-points) and 10 s (144 k-points) on 16 vCPUs (AMD EPYC).", "r²SCAN single point with band energies, 2 runs (32 atoms, 36 k-points): 6 s (bands at 14 k-points) and 11 s (bands at 101 k-points) on 16 vCPUs (AMD EPYC).", "r²SCAN+SOC single point with band energies (32 atoms, 36 k-points, with a search for the band edges over many further k-points): 13 s on 16 vCPUs (AMD EPYC).", "Together these used 12 vCPU-minutes."]}}